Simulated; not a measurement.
{"formula": "Cs2RbMgCl5", "space_group": "Immm", "property": "Bader charges", "method": {"name": "r²SCAN+rVV10, with Bader's analysis of the density", "program": "our DFT code", "known_error": "In our tests on over 100 crystals, our DFT code's and VASP's mean charges of an element differed by 0.01 e in the median, and by about 0.3 e at most, in perchlorates, where our DFT code's match a calculation with all the electrons."}, "notes": ["A Bader charge is not an oxidation state: in a salt it's usually smaller, and in an alloy it also counts how the atoms share the space.", "Our own script averages the atoms' charges, and gives any maximum of the density on a bond between two like atoms of a non-metal or metalloid to those atoms.", "The remaining notes are on the crystal's structure and ground state.", "The gap of a halide in r²SCAN+rVV10 is typically 25 to 35% too narrow, by our tests."], "structure": {"cell": {"a": 4.927, "b": 7.357, "c": 16.014}, "sites": [["Cs", "4i", 0, 0, 0.2891], ["Rb", "2b", 0, 0.5, 0.5], ["Mg", "2d", 0.5, 0, 0.5], ["Cl", "2c", 0.5, 0.5, 0], ["Cl", "8l", 0, 0.255, 0.1109]], "relaxed_in": "r²SCAN+rVV10", "starting_structure": "a calculated one from the Alexandria database"}, "values": {"mean_charges_e": {"Cs": 0.85, "Rb": 0.89, "Mg": 1.74, "Cl": -0.87}, "mean_basin_volumes_Å3": {"Cs": 37.4, "Rb": 29.7, "Mg": 5.5, "Cl": 33.3}}, "ground_state": {"method": "r²SCAN+rVV10", "program": "our DFT code", "energy_above_hull_meV_per_atom": 40, "magnetic_order": "none"}, "notes_on_the_results": {"notes": ["The basins leave out 5% of the cell, where the density is under 0.001 electrons per bohr³."]}, "run_times": {"this_property": ["Our DFT code, r²SCAN+rVV10 single point with Bader charges (9 atoms, 135 k-points): 34 s on 4 vCPUs (Intel Xeon)."]}}